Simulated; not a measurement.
{"formula": "Co2Zn", "space_group": "P-3m1", "property": "relaxed structure and formation energy", "method": {"name": "r²SCAN", "program": "dft", "known_error": "On magnetic metals in our tests, it missed measured formation enthalpies by 0.08 eV per atom and volumes by 2% on average. Its competing phases and elements may have used any of our builds. Put on one zero, their energies agreed within 0.13 meV per atom in nine of ten, but about one magnetic run in fifty ended in another state."}, "notes": ["A learned potential took the relaxation's first steps, and DFT finished it. No distortion of lower symmetry was looked for, except any that an order of spins or orbitals brings, so the crystal may be unstable against one.", "The hull is built from a list of measured and predicted phases of these elements, in the same method. Most of those were relaxed by a learned potential and then loosely by DFT, which in a few left the potential's cell as it was.", "In our tests the cohesive energies of 22 transition metals missed by 0.4 eV per atom on average, and a compound carries its elements' errors in proportion.", "The states at the Fermi level are averaged over about 0.1 eV.", "The formation energy is relative to ferromagnetic fcc Co (lower in r²SCAN than its usual form) and hcp Zn.", "The relaxed crystal is itself among the listed phases, one from the Materials Project.", "r²SCAN puts the magnetic metals Cr, Fe and Co too low in energy beside many of their compounds, so one that has been made can seem unstable, most of all where that element is among its competing phases. In our tests, the formation energies of CoSb, Co₂P, Zr₂Co, HfCo₂, FeGe, FeSi and Cr₃Si lay about 0.1 to 0.2 eV per atom above measured ones, but those of Pt's alloys with Cr or Fe (CrPt₃, FePt, FePt₃ and Fe₃Pt) lay about as far below.", "r²SCAN can give a metal moments that are too large, or that the real one lacks, and can choose the wrong order."], "values": {"formation_energy_eV_per_atom": 0.029, "energy_above_hull_meV_per_atom": 68, "cohesive_energy_eV_per_atom": 3.61, "band_gap_eV": 0.0, "states_at_fermi_level_per_eV_per_atom": 0.58, "unenhanced_sommerfeld_coefficient_mJ_per_K2_per_mol_of_atoms": 1.37, "density_g_per_cm3": 8.79, "volume_Å3_per_atom": 11.53, "magnetic_order": "antiferromagnetic", "kind_of_order_is_decided_in_this_method": true, "net_moment_μB_per_formula_unit": 0.0, "dimensions_of_bonding": 3, "is_polar": false, "nearest_neighbours_Å": {"Co–Co": 2.42, "Zn–Zn": 2.54}, "neighbours": {"Co": "9 Co (3 at 2.42 and 6 at 2.54 Å) and 3 Zn at 2.59 Å [cuboctahedron]", "Zn": "6 Zn at 2.54 Å and 6 Co at 2.59 Å [cuboctahedron]"}, "lowest_mixture_of_other_formulas": [{"formula": "Co2Zn3", "space_group": "P4_132", "share_of_atoms": 0.556, "formation_energy_eV_per_atom": -0.069, "structure_is_from": "our own calculations"}, {"formula": "Co", "share_of_atoms": 0.444}], "energy_above_that_mixture_meV_per_atom": 68}, "structure": {"cell": {"a": 2.541, "c": 6.188}, "sites": [["Co", "2d", "1/3", "2/3", 0.3444], ["Zn", "1a", 0, 0, 0]], "relaxed_in": "r²SCAN", "before_relaxation": {"source": "a calculated one from the Materials Project", "space_group": "P-3m1", "cell": {"a": 2.57, "c": 6.207}, "sites": [["Co", "2d", "1/3", "2/3", 0.3467], ["Zn", "1a", 0, 0, 0]]}}, "notes_on_the_results": {"notes": ["Another structure of this formula, one from Alexandria in space group I4/mmm, lies 17 meV per atom below the crystal. That structure has a formation energy of 0.012 eV per atom and 11.5 Å³ per atom, and is listed with 3 atoms in its primitive cell. On its own mesh of k-points, that structure's gap is zero in r²SCAN."]}, "run_times": {"relaxation_and_ground_state": ["The learned potential PET-OMat, first guess at the structure, which DFT may not use (3 atoms): 8 s on 4 vCPUs (Intel Xeon).", "r²SCAN single point, 13 runs: from 7 s (3 atoms, 243 k-points, spin-polarised) to 26 s (6 atoms, 576 k-points, spin-polarised, light settings) on 4 vCPUs (Intel Xeon), summing to 3.1 min.", "r²SCAN single point, 3 runs (spin-polarised): from 7 s (12 atoms, 288 k-points, light settings) to 23 s (6 atoms, 3,528 k-points) on 16 vCPUs (Intel Xeon), summing to 47 s.", "r²SCAN relaxation (3 atoms, 1,125 k-points, spin-polarised, 6 steps): 21 s on 4 vCPUs (Intel Xeon).", "r²SCAN relaxation, 5 runs (spin-polarised): from 8 s (6 atoms, 576 k-points, 7 steps) to 25 s (3 atoms, 7,056 k-points, 5 steps) on 16 vCPUs (Intel Xeon), summing to 82 s.", "r²SCAN single point with band energies (6 atoms, 3,528 k-points, bands at 338 k-points, spin-polarised): 29 s on 16 vCPUs (Intel Xeon).", "Together these used 56 vCPU-minutes."]}}